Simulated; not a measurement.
{"film": "amorphous In–Ga oxide (In:Ga = 1:5)", "defect": "an oxygen vacancy", "series": "Oxygen vacancies in amorphous In–Ga oxide (In:Ga = 1:5), from site to site", "method": "Plane-wave PAW DFT in our DFT code, at the one k-point (¼, ¼, ¼) and at the film's own fixed lattice. r²SCAN found the structures, with the middle of a smooth cutoff at 330 eV in the searches and then at 540 eV. HSE06, DD-PBE0 and HISS are single points at those structures, at 510 eV. DD-PBE0 has 1/ε∞ = 0.298 of exact exchange, by the film's calculated ε∞, and HISS is a double range-separated hybrid. An even number of electrons was relaxed without spin, and then tested for a lower magnetic state in r²SCAN, but in the hybrids only at saddles with a narrow gap. \"HSE06, relaxed\" is no single point, but has each structure converged again in HSE06. At each charge DFT relaxed starting structures about the site, and for a full shell that stayed there a learned potential proposed more. The lowest form at the site was taken, which needn't be the lowest in the cell. Where hops were searched, it then settled, step by step, into any lower minimum that it reaches with its electrons kept, either over less than 0.2 eV or, if that minimum is no hop away, by a way no higher than its lowest hop. Values are for the settled form unless they say otherwise. A vacancy lies at that O site of the perfect film which is left over when all O are matched to those by the least movement, so it can move while trapped electrons stay on some of the same metals. An ionised one often settles at another site, and its main level then includes that move. Annealing, which wasn't done, would let an ionised one find lower sites and the glass close up further about it, and so raise its levels. A formation energy has the Fermi level at the conduction edge, counts O from ½O₂ and H from ½H₂ at rest, and has Kumagai and Oba's correction for a charge's images. A level (q/q′) is the Fermi level at which those charges tie. Levels are counted from the same method's conduction edge in the perfect cell, with its atoms at rest, so a negative one is in the gap and a positive one in the band. That edge is at Γ, from a 2×2×2 mesh. Electrons that spread over more than a quarter of the atoms are the band's, and give no value. Atoms' shares and charges, lengths and harmonic wavenumbers are r²SCAN's. A free energy adds the ideal gas and three modes for each atom that comes or goes, and no other change in the film's vibrations or edges. To see whether the glass itself had relaxed, each full shell's form was undone, with any missing O put back in the best of up to 25 holes. A form one hop away wasn't, and may include such a gain. It's the end of one of the lowest few hops, and others may end lower. In, Ga and Zn count as bonded to O within 2.65, 2.35 and 2.5 Å, and to H within 2.45, 2.2 and 2.25. A bond to O is broken or made if it passes that by 0.15 Å on both sides. Coordinates are in Å from the O, the vacant site, the H or the middle of two H.", "film's_making": "The film is modelled by 8 cubic, periodic and stoichiometric cells of 180 atoms, with no surface and no hydrogen of their own. A learned potential cooled each from a melt, at 10 K/ps from 1,900 to 700 K, at no pressure. r²SCAN relaxed the cells to zero pressure, though a cube keeps a shear stress of about 1 GPa, and aged them: it put a vacancy (neutral, and +2) or a proton at each O, or a hydride beside each metal atom, relaxed, undid that and relaxed again, and kept any form that was over 0.04 eV lower with no O–O or metal–metal bond. A wider search can still find lower ones. A sputtered or ALD film isn't made so, and its structure may differ.", "known_errors": "At 34 sites r²SCAN's search was repeated with twice the effort and another seed. Of their 60 forms, 49 kept their energy within 0.05 eV. Seven came out lower, by up to 0.4 eV (about 30% of r²SCAN's gap), and four higher, by up to 0.75. Forms in five compositions were relaxed again in cells eight times as large, in r²SCAN at the lower cutoff and with no new search. Some bare vacancies then gave their electrons to the band, and fell by 0.4 to 1.5 eV (30% of r²SCAN's gap or more), so the small cell can hold forms that a film wouldn't. They were all three neutral ones whose filled level lay within 0.3 eV of the conduction edge, three of 13 from there to 0.7, and seven of nine at +1 within 0.6, but none of 13 deeper forms. With electrons kept at the defect, 39 levels moved by 0.05 eV (root mean square; 4% of that gap), and 81 formation energies by 0.06, but 20 others, in which more than five atoms move over 0.5 Å, by 0.18 (15%). At the same structures, 16 r²SCAN levels differed in VASP by 0.04 eV, and 40 formation energies by 0.07 (root mean squares; 3 and 5% of the gap). From each method's conduction edge, 29 levels lay on average 0.57 eV higher in r²SCAN than in the RPA with G₀W₀'s edge, and 0.40 higher in HSE06 (19 and 14% of G₀W₀'s gap). DD-PBE0's and HISS's differed from the RPA's by 2 and 5% of it (root mean squares), though their gaps are 17% wider. Where the ionised vacancy barely stays at its site, how far it settles depends on the search. ", "lab_check": "We found no measured thermodynamic level or formation energy of this defect in an amorphous film, so those and their trends with composition are unchecked. In crystalline ZnO, each method makes the vacancy deep, with no stable +1 charge, as is observed. Its filled level's depth there was 32% (1.0 eV) less than its absorption peak's energy in HSE06, which misses our bar of 0.8 eV, and 9 to 11% less in DD-PBE0 and HISS. With no bar set, 53 neutral vacancies' filled levels in amorphous InGaZnO₄ were compared with the mean optical depths of states in two sorts of transistor, which were put down to vacancies only by comparison with DFT. On average HSE06's were 17 and 31% too shallow, DD-PBE0's 36 and 13% too deep, and HISS's within 15%. HSE06's gap of amorphous InGaZnO₄ is 21% under measured ones, and DD-PBE0's and HISS's are 8 to 9% over.", "cell": {"atoms": "In12 Ga60 O108", "side_Å": 13.06, "film's_density_g/cm³": 5.5}, "site": "cell 4, site 140 (Ga4), an O that was chosen at random, apart from its cell's others", "that_O_in_the_perfect_film": {"its_metals_(and_how_many_O_each_has)": "Ga at 1.89 Å (4 O), Ga at 1.93 Å (5 O), Ga at 2.06 Å (5 O), Ga at 2.28 Å (5 O)", "Bader_charge_e": -1.36, "electron's_potential_energy_over_the_mean_at_O_eV": 0.18, "atoms_within_3.5_Å_xyz": "O 0.00 0.00 0.00; Ga -1.54 -0.11 1.09; Ga 1.72 -0.83 -0.33; Ga -0.83 -0.75 -1.73; Ga 0.93 1.68 1.23; O -2.33 -0.82 -0.45; O 2.32 0.55 0.87; O 0.87 -1.63 -1.86; O -0.24 2.70 0.19; O -0.47 0.90 -2.56; O -0.10 1.08 2.68; O 1.52 -2.45 0.69; O -1.16 -1.42 2.35; Ga -0.31 2.53 -1.65; O -2.36 1.45 1.50; Ga 0.37 -2.40 2.13"}, "cell's_gap_eV": {"r²SCAN": 2.01, "HSE06": 3.14, "DD-PBE0": 4.34, "HISS": 4.18, "HSE06, relaxed": 3.17}, "calculated_static_permittivity_in_the_correction": 11.8, "charges": [{"charge": "+2", "starting_structures": "27, of which 1 went to another place or bonding", "film's_change": {"furthest_move": "Ga by 0.81 Å", "move_over_0.5_Å": "1 Ga and 2 O", "bonds_broken": "1 In–O and 1 Ga–O", "bonds_made": "1 Ga–O"}, "atoms_within_3.5_Å_xyz": "O 1.90 0.56 0.59; Ga 1.83 -0.98 -0.38; Ga -0.94 -0.79 -1.91; O -2.08 -0.91 -0.40; Ga 0.83 1.81 1.38; O 0.74 -1.62 -1.73; O -0.42 0.87 -2.46; Ga -2.32 -0.27 1.35; O -0.22 2.72 0.17; O -1.17 -1.32 2.37; O 1.53 -2.46 0.73; O -0.16 1.18 2.79; O -2.28 1.54 1.38; Ga -0.34 2.58 -1.66; Ga 0.32 -2.35 2.14", "formation_energy_eV": {"r²SCAN": 3.29, "HSE06": 3.5, "DD-PBE0": 4.52, "HISS": 4.39, "HSE06, relaxed": 3.56}, "of_which_the_images'_correction_in_r²SCAN_eV": 0.41}, {"charge": "+1", "starting_structures": "5, of which 4 gave electrons to the conduction band", "no_form": "Its form gave its electrons to the conduction band at the full cutoff."}, {"charge": "0", "starting_structures": "39, of which 8 gave electrons to the conduction band", "trapped_electrons": {"of_the_highest_filled_level": "Ga with 3 O has 24% (and gains 0.76 e), Ga with 4 O has 16% (and gains 0.46 e)", "closest_of_those_metals": "Ga–Ga at 2.50 Å, against 2.90 in the perfect film"}, "film's_change": {"furthest_move": "O by 1.01 Å", "move_over_0.5_Å": "2 O and 1 Ga", "bonds_broken": "1 In–O and 2 Ga–O", "bonds_made": "2 Ga–O"}, "atoms_within_3.5_Å_xyz": "Ga 1.55 -0.82 -0.61; Ga -0.77 -0.71 -1.55; O 1.97 0.47 0.81; Ga 0.86 1.76 1.40; O -2.34 -0.83 -0.36; O -0.20 2.70 0.20; Ga -2.36 -0.28 1.39; O -0.63 0.94 -2.52; O 1.44 -2.47 0.54; O -1.18 -1.32 2.37; Ga -0.40 2.55 -1.63; Ga 0.34 -2.29 2.01; O -2.28 1.53 1.41; O -0.17 1.22 2.84; O 1.74 -1.78 -2.29", "trapped_electrons'_Kohn–Sham_level_eV": {"r²SCAN": -0.94, "HSE06": -1.6, "DD-PBE0": -2.63, "HISS": -2.18, "HSE06, relaxed": -1.64}, "formation_energy_eV": {"r²SCAN": 3.97, "HSE06": 3.79, "DD-PBE0": 3.89, "HISS": 4.18, "HSE06, relaxed": 3.78}}], "level_(+2/0)_from_the_conduction_edge_eV": {"r²SCAN": 0.34, "HSE06": 0.14, "DD-PBE0": -0.31, "HISS": -0.1, "HSE06, relaxed": 0.11}, "stable_charge_at_the_conduction_edge,_before_any_hop": {"r²SCAN": "+2", "HSE06": "+2", "DD-PBE0": "0", "HISS": "0", "HSE06, relaxed": "+2"}, "those_methods_agree_on_it": false, "notes": ["At charge +2, the film doesn't go back once the defect is undone, but in r²SCAN stays 0.12 eV over where it began.", "At charge 0, the film doesn't go back once the defect is undone, but in r²SCAN stays 0.11 eV over where it began."], "note_on_the_runs": "A run of rough relaxations has up to four, with the time of all and the steps of the longest.", "run_times": ["rough r²SCAN relaxations of a search, in our DFT code, 36 runs (179 to 180 atoms): 162 to 1,777 s each on 4 vCPUs (AMD EPYC, Intel Xeon).", "relaxations with a learned potential, and not DFT, 2 runs (179 atoms): 7 to 8 s each on one shared H100.", "r²SCAN relaxation and single point, in our DFT code, 5 runs (179 to 180 atoms): 387 to 2,819 s each on 8 vCPUs (Intel Xeon).", "single points in HSE06, DD-PBE0, HISS, with the search for lower states, in our DFT code, 3 runs (179 atoms): 46 to 74 s each on one H100.", "HSE06 relaxation and single point, in our DFT code, 3 runs (179 atoms): 25 to 39 s each on one H100.", "the molecule O₂ in each method, in our DFT code (2 atoms): 52 s on one H200.", "r²SCAN force constants by finite differences, in our DFT code (180 atoms): 459 s on 8 vCPUs (Intel Xeon).", "rough r²SCAN relaxations of a search, in our DFT code (180 atoms): 13 s on one H200.", "r²SCAN relaxation and single point, in our DFT code (180 atoms): 11 s on one H200.", "single points in HSE06, DD-PBE0, HISS, with the search for lower states, in our DFT code (180 atoms): 37 s on one H200.", "HSE06 relaxation and single point, in our DFT code (180 atoms): 20 s on one H200.", "single points in r²SCAN, HSE06, DD-PBE0, HISS, with the search for lower states, in our DFT code (180 atoms): 137 s on one H200.", "single points in HSE06, with the search for lower states, in our DFT code (180 atoms): 36 s on one H200."]}